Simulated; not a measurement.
{"formula": "BaMg2P2", "space_group": "Fddd", "property": "refractive index and optical absorption", "method": {"name": "r²SCAN+rVV10 by independent particles, moved to HSE06's gap, without excitons, local fields, phonons or spin–orbit coupling", "program": "dft", "known_error": "In our tests on 54 crystals with direct gaps over 1.2 eV, it missed the refractive index measured below the gap by 3% on average, while Abbe numbers were about a quarter too high, and absorption near the edge was often only half the measured."}, "notes": ["The onsets share the error of HSE06's gap. In our tests on 150 semiconductors to which it gave 1 to 4 eV, HSE06 missed the measured gap by 0.3 eV on average, and was up to about 1 eV too narrow in ionic ones.", "The remaining notes are on the crystal's structure and ground state.", "The gap in r²SCAN+rVV10 is typically 20 to 30% too narrow, by our tests."], "caution": "Some of these results are doubtful; see the notes after them.", "structure": {"origin_choice": 2, "cell": {"a": 8.371, "b": 10.764, "c": 11.177}, "sites": [["Ba", "8a", 0.125, 0.125, 0.125], ["Mg", "16g", 0.125, 0.125, 0.4933], ["P", "16f", 0.125, 0.4247, 0.125]], "relaxed_in": "r²SCAN+rVV10", "starting_structure": "a calculated one from the Alexandria database"}, "values": {"refractive_index_at_long_wavelengths": 2.72, "electronic_permittivity": 7.4, "refractive_index_at_589_nm": 3.11, "refractive_index_at_589_nm_by_polarisation": {"along a": 3.11, "along b": 3.23, "along c": 2.98}, "birefringence_at_long_wavelengths": 0.127, "birefringence_at_589_nm": 0.256, "abbe_number": null, "onset_of_direct_absorption_at_1_per_μm_eV": 1.81, "onset_above_band_gap_eV": 0.23, "onset_of_direct_absorption_at_10_per_μm_eV": 2.67, "direct_absorption_at_589_nm_per_μm": 2.0, "efficiency_of_an_ideal_solar_cell_0.5_μm_thick_by_direct_absorption_percent": 22.4}, "ground_state": {"method": "r²SCAN+rVV10", "program": "dft", "energy_above_hull_meV_per_atom": 57, "magnetic_order": "none"}, "notes_on_the_results": {"notes": ["Every transition is moved up by 0.33 eV, which makes the least direct gap 1.63 eV, as in HSE06. The band gap in HSE06 is 1.58 eV, and without phonons nothing is absorbed between the two.", "The transition across r²SCAN+rVV10's least direct gap, at Γ, is forbidden or nearly so: its Kane energy 2|p|²/m is under 0.01 eV. The first transition at that point whose mean Kane energy is 1 eV or more lies 0.19 eV higher.", "Some polarisation reaches 1 per μm at 1.71 eV, and at 2.60 eV all of them do, a spread of 0.89 eV. By axis, it is first reached at 1.71 eV along a, 2.32 eV along b and 2.60 eV along c.", "Up to 9 eV, the mean ε₂, smoothed by 0.1 eV, has a peak of 13 at 4.7 eV.", "Light of 589 nm lies above the direct gap, so the index there is the real part of a complex one, which we haven't tested and which can change fast with the wavelength. The mean index rises by 0.3872 from 656 to 486 nm, for an Abbe number of 5.4, which doesn't count, since the crystal absorbs at or near those wavelengths.", "Sunlight (AM1.5G) offers 26.1 mA/cm² above the band gap of 1.58 eV, of which a film 500 nm thick on a mirror, with no reflection at its front, absorbs 19.1. With only the radiative loss of a perfect absorber with that gap, a film's efficiency would be 22.4%.", "The remaining notes are on the crystal's structure and ground state.", "The crystal lies 57 meV per atom above another structure of this formula, one from the Materials Project in space group P-3m1."]}, "run_times": {"this_property": ["HSE06 single point with band energies (10 atoms, 4×4×4 k-mesh, bands at 2 k-points): 19 s on 16 vCPUs (Intel Xeon).", "r²SCAN+rVV10 single point with independent-particle optics (10 atoms, 4×4×4 k-mesh, 97 bands, k·p interpolation between the k-points): 53 s on 4 vCPUs (AMD EPYC).", "r²SCAN+rVV10 single point with independent-particle optics (10 atoms, 4×4×4 k-mesh, 1 k-point for the optics, 26 empty bands): 17 s on 4 vCPUs (AMD EPYC).", "Together these used 9.7 vCPU-minutes."]}}